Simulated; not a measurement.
{"material": "amorphous Zr₅₉Ti₃₁Ta₁₀ oxide", "family": "amorphous high-κ oxides", "design": {"base": "Zr", "second": "Ti", "second_percent": 31, "third": "Ta", "third_percent": 10, "fourth": null, "fourth_percent": 0, "nitrogen": 0}, "nominal_atomic_percent": {"O": 67.21, "Ta": 3.28, "Ti": 10.16, "Zr": 19.34}, "method": "The learned potential PET-MAD-S 1.6 cooled 6 melts of about 101 atoms (starting temperature 3700 to 4100 K) at 81 to 250 K/ps, with its pressure corrected to DFT's, to 45% of their starting temperature, and then to 300 K in a few ps. r²SCAN+rVV10 then relaxed each glass's atoms and volume at 0 K. Springs kept the hot anions from pairing. So fast a quench leaves more disorder than a real glass has, and the composition may really crystallise or unmix. VASP then calculated the cells in r²SCAN+rVV10 at one k-point, without spin. A cell counts as relaxed if no force is over 0.15 eV/Å. A learned potential proposes how the ions follow a strain or a field, and directions in which it slides are pinned. That can leave one cell's modulus a fifth too high. The moduli are Voigt's averages, an upper bound. Neighbours are counted within 1.32 times the cation's usual distance to its three nearest anions, and their means are over the cations. The mean bond length averages each kind of bond's median. The formation energy is from the elements' crystals and molecules, whose runs had their own cutoff and k-meshes, with no correction. The electrons' responses are plain r²SCAN's. The spectrum is of independent electrons on a finer mesh, with the empty bands raised by HSE06's shift. Tauc's line is fitted where α is 30,000 to 200,000 per cm, and no gap is given where it ends well below the cells' lowest transitions. The index is at 633 nm, from ε∞ in a finite field, with that spectrum's dispersion.", "check_against_measurements": {"summary": "Against measurements on dense films and bulk glasses of oxides and oxynitrides, this method's mean error, and its root-mean-square error in a change, were: density 1% low and 5% (45 cases); Young's modulus 18% low and 21% (29 cases); index 1% high and 3% (34 cases); dielectric constant κ 3% low and 37% (76 cases); Tauc gap 13% low and 23% (31 cases, and 1 with no value). Over amorphous materials of all sorts, they were 1% high and 2% for 50 bond lengths, and 1% high and 13% for 53 coordination numbers. No formation energy or thermal conductivity was compared.", "properties": {"density": {"bar": "met", "least_change_taken_as_resolved": "12%"}, "Young's modulus": {"bar": "missed, with an error in a change of 21% (23% among films), against a bar of 11% and 64% for predicting no change", "least_change_taken_as_resolved": "26%"}, "refractive index": {"bar": "missed, with an error in a change of 4.1% among films, against a bar of 3.5% and 19% for predicting no change", "least_change_taken_as_resolved": "7%"}, "dielectric constant κ": {"bar": "missed, with an error in a change of 37% (45% among films), against a bar of 15% and 90% for predicting no change", "least_change_taken_as_resolved": "57%"}, "Tauc gap": {"bar": "missed, with an error in a change of 23%, against a bar of 9% and 39% for predicting no change", "least_change_taken_as_resolved": "26%"}, "mean bond length": {"bar": "missed, with an error in a change of 2.7% among films, against a bar of 2% and 22% for predicting no change", "least_change_taken_as_resolved": "4%"}, "mean coordination number": {"bar": "missed, with an error in a change of 13% (15% among films), against a bar of 10% and 69% for predicting no change", "least_change_taken_as_resolved": "17%"}}}, "known_limit": "In the comparison with measurements, five of nine films with much La or Zr had a calculated κ of 1.6 to 1.8 times the measured one, though two of LaLuO₃ had a third too little. So a rise in κ that comes from adding either may not be real.", "density_g_per_cm3": {"mean": 5.328, "standard_error": 0.055, "cells": 6}, "youngs_modulus_gpa": {"mean": 122.195, "standard_error": 8.2, "cells": 6}, "refractive_index": {"mean": 2.226, "standard_error": 0.018, "cells": 4}, "static_dielectric_constant": {"mean": 23.316, "standard_error": 0.812, "cells": 4}, "tauc_gap_ev": {"mean": 4.469, "standard_error": 0.099, "cells": 4}, "mean_coordination": {"mean": 6.181, "standard_error": 0.055, "cells": 6}, "mean_bond_length_angstrom": {"mean": 2.062, "standard_error": 0.004, "cells": 6}, "formation_energy_ev_per_atom": {"mean": -3.476, "standard_error": 0.01, "cells": 6}, "reuss_lower_bound_on_youngs_modulus_gpa": 105.397, "neighbours": {"O": {"Ta": {"number": 0.284, "median_distance_angstrom": 1.974}, "Ti": {"number": 0.821, "median_distance_angstrom": 1.914}, "Zr": {"number": 1.909, "median_distance_angstrom": 2.138}}, "Ta": {"O": {"number": 5.8, "median_distance_angstrom": 1.974}}, "Ti": {"O": {"number": 5.403, "median_distance_angstrom": 1.914}}, "Zr": {"O": {"number": 6.658, "median_distance_angstrom": 2.138}}}, "spectrum": {"note": "Near and below the gap it includes the defect states that so fast a quench leaves.", "photon_energy_ev": [3.5, 4.0, 4.5, 5.0, 5.5, 6.0, 6.5, 7.0, 7.5], "epsilon_2": [0.0, 0.0, 0.035, 0.675, 2.259, 3.733, 4.761, 5.415, 5.82]}, "notes_on_the_results": {"remarks": ["1 of the 6 melts showed Bragg peaks at first, and ended amorphous only when cooled again, faster.", "HSE06's highest filled and lowest empty levels at Γ, which may be a defect's, lie 4.54, 4.34, 4.63, 4.51 eV apart in the cells. It puts the six levels on each side of the gap 1.21 eV further apart, on average, than r²SCAN does.", "Tauc's line is fitted to the cells' mean r²SCAN spectrum of independent electrons, raised by that much, where α is 30,000 to 200,000 cm⁻¹. α first reaches 10,000 cm⁻¹ at 4.65 eV and 100,000 cm⁻¹ at 5.15 eV.", "The cells' own indices are 2.199, 2.275, 2.230, 2.200, and those cells' mean density is 5.310 g/cm³."]}, "run_times": ["melt and quench on the learned potential PET-MAD-S 1.6 (with VASP's single points, to correct its pressure), 6 runs (100 to 104 atoms): 6,775 to 10,034 s each on 4 vCPUs (AMD EPYC).", "r²SCAN+rVV10 relaxation in VASP, 6 runs (100 to 104 atoms): 358 to 2,005 s each on 16 vCPUs (AMD EPYC, Intel Xeon).", "r²SCAN response to a field in VASP, 4 runs (100 to 104 atoms): 1,568 to 3,966 s each on 16 vCPUs (AMD EPYC).", "r²SCAN+rVV10 force constants in VASP, 4 runs (100 to 104 atoms): 553 to 1,388 s each on 16 vCPUs (AMD EPYC, Intel Xeon).", "r²SCAN+rVV10 elastic constants in VASP, 6 runs (100 to 104 atoms): 1,004 to 1,915 s each on 16 vCPUs (AMD EPYC).", "HSE06 levels in VASP, 4 runs (100 to 104 atoms): 262 to 426 s each on 16 vCPUs (AMD EPYC, Intel Xeon).", "r²SCAN optical spectrum in VASP, 4 runs (100 to 104 atoms): 887 to 1,402 s each on 16 vCPUs (AMD EPYC)."]}